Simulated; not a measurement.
{"formula": "NiWO4", "space_group": "P2/c", "property": "the optical frequencies, with the atoms that move in each", "method": {"name": "lattice dynamics at Γ, starting from the crystal as relaxed in r²SCANh", "program": "our DFT code", "run_in": "r²SCANh", "as_run": ["Our DFT code calculated the vibrations at Γ from displacements in r²SCANh, for the relaxed crystal, in its magnetic order. The force constants come from a coarser k-mesh than usual, on which soft polar vibrations come out too soft."], "in_general": "The harmonic frequencies at the zone centre of the primitive cell are calculated in the ground state's own method and magnetic order, for a metal or an insulator. They leave out the longitudinal shift, anharmonicity and the rest of the zone, so they can't show that a crystal is stable. Against 15 or more crystals' measurements, r²SCAN's and HSE06's highest frequency was typically 2 or 3% off, more if soft. Our DFT code gives the force constants, or VASP the forces on displaced atoms, from which our own scripts take them. The scripts impose the crystal's symmetry and the acoustic sum rule, and find the modes."}, "notes": ["Our DFT code calculated the vibrations at Γ from displacements in r²SCANh, for the relaxed crystal, in its magnetic order. The force constants come from a coarser k-mesh than usual, on which soft polar vibrations come out too soft."], "values": {"lowest_optical_vibration_at_Γ_in_cm⁻¹": 98, "highest_vibration_at_Γ_without_the_longitudinal_shift_in_cm⁻¹": 906}, "structure": {"cell": {"a": 4.588, "b": 5.654, "c": 4.892, "beta": 89.87}, "sites": [["Ni", "2e", 0, 0.1579, 0.25], ["W", "2f", 0.5, 0.6805, 0.25], ["O", "4g", 0.2419, 0.1225, 0.5965], ["O", "4g", 0.2803, 0.3918, 0.0682]], "relaxed_in": "r²SCANh", "starting_structure": "a measured one from the Crystallography Open Database"}, "notes_on_the_results": {"notes": ["Optical vibrations at Γ in cm⁻¹, each with the element that has the largest share of its kinetic energy: 98 (88% W), 153 (67% W), 178 (47% Ni), 187 (48% Ni), 205 (66% Ni), 221 (71% O), 223 (55% Ni), 229 (77% Ni), 231 (72% Ni), 265 (67% O), 282 (87% O), 298 (43% Ni), 314 (68% O), 318 (97% O), 336 (93% O), 339 (88% O), 357 (96% O), 376 (98% O), 391 (91% O), 432 (98% O), 454 (99% O), 463 (97% O), 516 (97% O), 516 (99% O), 558 (99% O), 559 (89% O), 673 (97% O), 681 (97% O), 710 (97% O), 750 (91% O), 780 (92% O), 875 (99% O), 906 (97% O). In a polar crystal these are the transverse frequencies.", "Each element's frequency in cm⁻¹, if one of its atoms moved in every primitive cell, all in step, with the other atoms held, as a root mean square over sites and directions: Ni 225, W 251 and O 528. The root mean square of all the frequencies at Γ, with the three acoustic ones as zero, is 453 cm⁻¹."]}, "run_times": {"this_calculation": ["Our DFT code, r²SCANh finite-difference Γ-point phonons with their ground state (24 atoms, 18 k-points, spin-polarised): 78 min on 32 vCPUs (Intel Xeon)."]}}